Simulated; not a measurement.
{"formula": "BiAl2Te4", "space_group": "P4/nnc", "property": "phonon spectrum", "method": {"name": "harmonic phonons by finite displacements in r²SCAN+rVV10", "program": "The DFT code for the forces and phonopy 4.13 for the interpolation, with our own scripts for the force constants and sums", "known_error": "In our tests of r²SCAN on insulators without moments, the highest optical frequency at Γ, without any longitudinal shift, was typically 1.3% from the measured one (91 crystals) and the entropy at 298 K 1.2% (62), with nine in ten within about 6 and 4%, but one soft polar mode was 30% too low."}, "notes": ["The force constants are from frozen waves at 6 distinct wavevectors, on a superlattice that is at least 16 Å across.", "The LO–TO splitting is from Born charges and ε∞ found by perturbation theory with r²SCAN.", "The sums over the modes are given whether or not the crystal survives to each temperature, and leave out anharmonicity and thermal expansion.", "An instability between the calculated wavevectors could be missed, as could a weak one to a uniform strain.", "The Debye temperature is that of a Debye spectrum with the same mean frequency, and can lie far from the usual one, which rests on the sound waves.", "The dispersion's lines are in the reciprocal axes of the conventional cell, and run from Γ up to the wave that doubles the primitive cell. A point with * is interpolated, which is least sure for the lowest branches, and can make a real mode imaginary. At ζ = 0 the longitudinal modes have their shift for that direction.", "The vibrations are calculated without spin–orbit coupling, which can shift them with such heavy atoms.", "The remaining notes are on the crystal's structure and ground state.", "Without spin–orbit coupling, the gap in r²SCAN+rVV10 of a compound of Pb, Bi or Po can be far wider than the real one, as it is in PbTe and Bi₂Te₃.", "With spin–orbit coupling a gap in r²SCAN+rVV10 is usually too narrow, so it needn't be nearer the real one than the gap without."], "caution": "The crystal's structure or ground state is in some doubt; see the notes after the results.", "values": {"has_imaginary_modes": false, "highest_frequency_cm-1": 371, "optical_frequencies_at_gamma_cm-1": [28, 28, 38, 38, 38, 47, 47, 48, 48, 48, 54, 54, 57, 57, 64, 64, 64, 69, 71, 71, 72, 74, 74, 76, 76, 84, 84, 84, 86, 88, 89, 91, 92, 93, 94, 94, 94, 95, 95, 97, 101, 101, 102, 102, 102, 107, 108, 116, 118, 120, 130, 138, 139, 143, 145, 148, 149, 259, 259, 259, 259, 269, 269, 270, 270, 293, 293, 301, 301, 308, 308, 310, 310, 318, 318, 328, 331, 348, 350, 353, 371], "frequencies_at_zone_boundary_cm-1": {"Z": [20, 20, 20, 20, 34, 34, 40, 40, 40, 40, 50, 50, 50, 50, 57, 57, 63, 63, 63, 63, 63, 63, 72, 72, 72, 72, 79, 79, 79, 79, 84, 84, 89, 89, 92, 92, 96, 96, 96, 96, 98, 98, 101, 101, 101, 101, 101, 101, 107, 107, 111, 111, 132, 132, 135, 135, 146, 146, 148, 148, 259, 259, 259, 259, 270, 270, 270, 270, 303, 303, 303, 303, 305, 305, 316, 316, 316, 316, 334, 334, 347, 347, 364, 364], "X": [24, 24, 33, 33, 36, 36, 40, 40, 44, 44, 46, 46, 49, 49, 53, 53, 62, 62, 63, 63, 68, 68, 70, 70, 76, 76, 77, 77, 81, 81, 82, 82, 88, 88, 90, 90, 96, 96, 98, 98, 98, 98, 102, 102, 106, 106, 106, 106, 108, 108, 118, 118, 125, 125, 140, 140, 142, 142, 148, 148, 259, 259, 259, 259, 270, 270, 270, 270, 293, 293, 306, 306, 314, 314, 319, 319, 323, 323, 331, 331, 332, 332, 356, 356], "R": [24, 24, 29, 29, 39, 39, 41, 41, 44, 44, 49, 49, 51, 51, 52, 52, 61, 61, 63, 63, 65, 65, 69, 69, 72, 72, 77, 77, 78, 78, 85, 85, 88, 88, 95, 95, 97, 97, 97, 97, 102, 102, 103, 103, 105, 105, 107, 107, 107, 107, 110, 110, 134, 134, 134, 134, 146, 146, 146, 146, 259, 259, 259, 259, 269, 269, 270, 270, 303, 303, 304, 304, 308, 308, 314, 314, 324, 324, 324, 324, 344, 344, 353, 353], "M": [32, 32, 36, 36, 40, 40, 40, 40, 41, 41, 47, 47, 48, 48, 53, 53, 62, 62, 64, 64, 64, 64, 71, 71, 73, 73, 78, 78, 78, 78, 82, 82, 84, 84, 94, 94, 99, 99, 101, 101, 101, 101, 106, 106, 106, 106, 106, 106, 110, 110, 118, 118, 125, 125, 140, 140, 142, 142, 147, 147, 259, 259, 259, 259, 270, 270, 270, 270, 293, 293, 310, 310, 320, 320, 321, 321, 324, 324, 327, 327, 329, 329, 348, 348], "A": [34, 34, 37, 37, 38, 38, 42, 42, 44, 44, 47, 47, 52, 52, 54, 54, 55, 55, 59, 59, 62, 62, 68, 68, 74, 74, 76, 76, 81, 81, 83, 83, 85, 85, 100, 100, 101, 101, 103, 103, 104, 104, 104, 104, 107, 107, 107, 107, 107, 107, 110, 110, 132, 132, 133, 133, 146, 146, 146, 146, 259, 259, 260, 260, 270, 270, 270, 270, 304, 304, 305, 305, 310, 310, 320, 320, 323, 323, 328, 328, 342, 342, 342, 342]}, "dispersion_cm-1": {"(ζ, 0, 0)": {"ζ = 0": [0, 0, 0, 28, 28, 38, 38, 38, 47, 47, 47, 47, 49, 54, 54, 57, 57, 63, 64, 67, 69, 71, 71, 72, 74, 76, 76, 77, 84, 84, 84, 86, 88, 89, 91, 92, 93, 94, 94, 95, 95, 97, 101, 101, 102, 102, 102, 107, 108, 114, 116, 118, 120, 130, 138, 139, 143, 145, 148, 149, 259, 259, 259, 259, 269, 269, 270, 270, 293, 293, 301, 308, 308, 310, 310, 318, 318, 321, 328, 331, 348, 350, 353, 371], "ζ = 1/4*": [14, 17, 24, 29, 35, 37, 40, 41, 44, 45, 46, 47, 51, 52, 54, 54, 58, 59, 65, 67, 67, 69, 69, 73, 75, 76, 76, 76, 82, 82, 84, 85, 87, 88, 91, 91, 93, 96, 96, 96, 97, 98, 101, 102, 103, 104, 105, 107, 108, 111, 117, 119, 122, 129, 139, 140, 142, 144, 148, 149, 259, 259, 259, 259, 270, 270, 270, 270, 293, 293, 303, 308, 311, 311, 316, 318, 321, 321, 328, 330, 341, 343, 352, 365], "ζ = 1/2": [24, 24, 33, 33, 36, 36, 40, 40, 44, 44, 46, 46, 49, 49, 53, 53, 62, 62, 63, 63, 68, 68, 70, 70, 76, 76, 77, 77, 81, 81, 82, 82, 88, 88, 90, 90, 96, 96, 98, 98, 98, 98, 102, 102, 106, 106, 106, 106, 108, 108, 118, 118, 125, 125, 140, 140, 142, 142, 148, 148, 259, 259, 259, 259, 270, 270, 270, 270, 293, 293, 306, 306, 314, 314, 319, 319, 323, 323, 331, 331, 332, 332, 356, 356]}, "(ζ, ζ, 0)": {"ζ = 0": [0, 0, 0, 28, 28, 38, 38, 38, 47, 47, 47, 47, 49, 54, 54, 57, 57, 63, 64, 67, 69, 71, 71, 72, 74, 76, 76, 77, 84, 84, 84, 86, 88, 89, 91, 92, 93, 94, 94, 95, 95, 97, 101, 101, 102, 102, 102, 107, 108, 114, 116, 118, 120, 130, 138, 139, 143, 145, 148, 149, 259, 259, 259, 259, 269, 269, 270, 270, 293, 293, 301, 308, 308, 310, 310, 318, 318, 321, 328, 331, 348, 350, 353, 371], "ζ = 1/4*": [22, 23, 31, 34, 35, 36, 40, 42, 44, 44, 45, 48, 49, 51, 54, 54, 60, 60, 62, 63, 66, 69, 71, 72, 74, 74, 76, 78, 81, 81, 82, 83, 86, 89, 89, 91, 96, 97, 98, 98, 99, 100, 101, 104, 105, 105, 105, 107, 109, 109, 117, 120, 123, 128, 139, 140, 142, 143, 148, 148, 259, 259, 259, 259, 269, 270, 270, 270, 293, 293, 305, 310, 313, 316, 317, 318, 323, 323, 326, 329, 337, 337, 350, 360], "ζ = 1/2": [32, 32, 36, 36, 40, 40, 40, 40, 41, 41, 47, 47, 48, 48, 53, 53, 62, 62, 64, 64, 64, 64, 71, 71, 73, 73, 78, 78, 78, 78, 82, 82, 84, 84, 94, 94, 99, 99, 101, 101, 101, 101, 106, 106, 106, 106, 106, 106, 110, 110, 118, 118, 125, 125, 140, 140, 142, 142, 147, 147, 259, 259, 259, 259, 270, 270, 270, 270, 293, 293, 310, 310, 320, 320, 321, 321, 324, 324, 327, 327, 329, 329, 348, 348]}, "(0, 0, ζ)": {"ζ = 0": [0, 0, 0, 28, 28, 38, 38, 38, 47, 47, 47, 47, 48, 54, 54, 57, 57, 63, 63, 64, 69, 71, 71, 72, 74, 74, 76, 76, 84, 84, 84, 86, 88, 89, 91, 92, 93, 94, 94, 94, 95, 95, 97, 101, 101, 102, 102, 102, 107, 108, 116, 118, 120, 130, 138, 139, 143, 145, 148, 149, 259, 259, 259, 259, 269, 269, 270, 270, 293, 301, 301, 308, 308, 310, 310, 318, 318, 328, 329, 331, 348, 350, 353, 371], "ζ = 1/4*": [11, 11, 20, 26, 26, 38, 38, 38, 44, 44, 48, 48, 49, 52, 52, 59, 59, 63, 65, 65, 65, 70, 70, 72, 75, 75, 76, 76, 79, 82, 82, 88, 88, 89, 91, 92, 95, 95, 96, 96, 96, 98, 98, 101, 101, 102, 102, 103, 107, 108, 110, 115, 128, 130, 135, 140, 143, 147, 148, 149, 259, 259, 259, 259, 269, 269, 270, 270, 296, 301, 301, 305, 305, 313, 313, 317, 317, 317, 330, 340, 341, 351, 357, 369], "ζ = 1/2": [20, 20, 20, 20, 34, 34, 40, 40, 40, 40, 50, 50, 50, 50, 57, 57, 63, 63, 63, 63, 63, 63, 72, 72, 72, 72, 79, 79, 79, 79, 84, 84, 89, 89, 92, 92, 96, 96, 96, 96, 98, 98, 101, 101, 101, 101, 101, 101, 107, 107, 111, 111, 132, 132, 135, 135, 146, 146, 148, 148, 259, 259, 259, 259, 270, 270, 270, 270, 303, 303, 303, 303, 305, 305, 316, 316, 316, 316, 334, 334, 347, 347, 364, 364]}}, "density_of_states": {"bin_width_cm-1": 20, "percent_of_modes": [1, 7, 12, 15, 13, 14, 4, 5, 0, 0, 0, 0, 5, 5, 2, 8, 5, 3, 0]}, "mean_frequency_cm-1": 145, "mean_frequency_by_element_cm-1": {"Bi": 69, "Al": 275, "Te": 99}, "debye_temperature_of_the_mean_frequency_K": 279, "widest_gap_cm-1": 110, "branch_groups": [{"branches": 60, "range_cm-1": [0, 149], "kinetic_energy_percent": {"Te": 75, "Bi": 20}}, {"branches": 4, "range_cm-1": [259, 260], "kinetic_energy_percent": {"Al": 88, "Te": 12}}, {"branches": 4, "range_cm-1": [269, 270], "kinetic_energy_percent": {"Al": 88, "Te": 12}}, {"branches": 16, "range_cm-1": [293, 371], "kinetic_energy_percent": {"Al": 88, "Te": 11}}], "zero_point_energy_meV_per_atom": 27.0, "vibrational_free_energy_meV_per_atom": {"50 K": 25, "100 K": 19, "200 K": -8, "298 K": -46, "600 K": -204, "1000 K": -473}, "vibrational_entropy_J_per_K_mol_atoms": {"50 K": 8.1, "100 K": 18.2, "200 K": 32.1, "298 K": 41.2, "600 K": 58.1, "1000 K": 70.7}, "isochoric_heat_capacity_J_per_K_mol_atoms": {"50 K": 11.5, "100 K": 17.5, "200 K": 22.1, "298 K": 23.5, "600 K": 24.6, "1000 K": 24.8}, "isochoric_specific_heat_at_298_K_J_per_g_K": 0.213, "mean_on_site_force_constant_N_per_m": {"Bi": 74, "Al": 131, "Te": 101}, "rms_displacement_along_one_axis_at_298_K_Å": {"Bi": 0.128, "Al": 0.119, "Te": 0.119}, "rms_displacement_along_one_axis_at_0_K_Å": {"Bi": 0.039, "Al": 0.055, "Te": 0.042}, "rms_displacement_by_axis_at_298_K_Å": {"Bi": {"c": 0.124, "perpendicular to c": 0.13}, "Al": {"c": 0.1, "perpendicular to c": 0.127}, "Te": {"c": 0.113, "perpendicular to c": 0.121}}}, "structure": {"origin_choice": 2, "cell": {"a": 8.326, "c": 13.479}, "sites": [["Bi", "4e", 0.25, 0.25, 0.1327], ["Al", "4c", 0.25, 0.75, 0.75], ["Al", "4d", 0.25, 0.75, 0], ["Te", "16k", 0.0706, 0.5853, 0.1254]], "relaxed_in": "r²SCAN+rVV10", "starting_structure": "a guess, made by putting other elements into another crystal's structure, and relaxing or resizing it with learned potentials"}, "ground_state": {"method": "r²SCAN+rVV10", "program": "dft", "energy_above_hull_meV_per_atom": 0, "magnetic_order": "none"}, "notes_on_the_results": {"notes": ["The optical frequencies at Γ are without the shift of the longitudinal modes, which takes none above the highest.", "The zone's boundary is listed only where a wave doubles the cell. The softest mode there has 59% of its kinetic energy on Te and 36% on Bi, and moves the atoms mostly perpendicular to c. Bi moves furthest.", "The remaining notes are on the crystal's structure and ground state.", "The ground state's band edges weren't searched for again with spin–orbit coupling, so its gap with that may be too wide."]}, "run_times": {"this_property": ["r²SCAN+rVV10 single point, 53 runs: from 24 s (28 atoms, 32 k-points) to 4.7 min (56 atoms, 16 k-points) on 16 vCPUs (Intel Xeon), summing to 1.9 h.", "r²SCAN DFPT permittivity and Born charges with their ground state (28 atoms, 18 k-points, further k-points of its own for the field's response): 2.2 min on 16 vCPUs (Intel Xeon).", "phonopy, phonon spectrum and thermal properties from given force constants (28 atoms): 3 s on 4 vCPUs (AMD EPYC).", "phonopy, phonon density of states from given force constants (28 atoms): 2 s on 4 vCPUs (AMD EPYC).", "phonopy, phonon dispersion from given force constants (28 atoms): 2 s on 4 vCPUs (AMD EPYC).", "Together these used 30 vCPU-hours."]}}